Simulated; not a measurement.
{"formula": "Sc8PtZn2", "space_group": "C2/m", "property": "relaxed structure and formation energy", "method": {"name": "r²SCAN", "program": "dft", "known_error": "On alloys and other crystals with few anions or none in our tests, it missed measured formation enthalpies by 0.05 eV per atom and volumes by 1.5% on average. Its competing phases and elements may have used any of our builds. Put on one zero, their energies agreed within 0.13 meV per atom in nine of ten, but about one magnetic run in fifty ended in another state."}, "notes": ["A learned potential took the relaxation's first steps, and DFT finished it. No distortion of lower symmetry was looked for, except any that an order of spins or orbitals brings, so the crystal may be unstable against one.", "The values with spin–orbit coupling rest on a further run, with no atom moved and the spins started along c. All the others leave it out.", "The hull is built from a list of measured and predicted phases of these elements, in the same method. Most of those were relaxed by a learned potential and then loosely by DFT, which in a few left the potential's cell as it was.", "In our tests the cohesive energies of 22 transition metals missed by 0.4 eV per atom on average, and a compound carries its elements' errors in proportion.", "The states at the Fermi level are averaged over about 0.1 eV.", "A label such as Sc1 counts that element's sites, in the structure's order.", "The formation energy is relative to hcp Sc (ferromagnetic in r²SCAN, unlike the real metal; the moments lower that metal by about 40 meV per Sc atom), fcc Pt and hcp Zn.", "Our list of phases has no other structure of this formula, so none was compared."], "caution": "Some of these results are doubtful; see the notes after them.", "structure": {"cell": {"a": 16.175, "b": 4.796, "c": 6.408, "beta": 110.46}, "sites": [["Sc", "4i", 0.0922, 0, 0.446], ["Sc", "4i", 0.1648, 0, 0.9681], ["Sc", "4i", 0.3028, 0, 0.6966], ["Sc", "4i", 0.4768, 0, 0.2197], ["Pt", "2a", 0, 0, 0], ["Zn", "4i", 0.3221, 0, 0.2991]], "relaxed_in": "r²SCAN", "before_relaxation": {"source": "a calculated one from the Alexandria database", "space_group": "C2/m", "cell": {"a": 16.154, "b": 4.779, "c": 6.446, "beta": 109.89}, "sites": [["Sc", "4i", 0.0925, 0, 0.4469], ["Sc", "4i", 0.164, 0, 0.9639], ["Sc", "4i", 0.303, 0, 0.7001], ["Sc", "4i", 0.4771, 0, 0.2224], ["Pt", "2a", 0, 0, 0], ["Zn", "4i", 0.3198, 0, 0.2991]]}}, "values": {"formation_energy_eV_per_atom": -0.385, "energy_above_hull_meV_per_atom": 62, "cohesive_energy_eV_per_atom": 4.1, "band_gap_eV": 0.0, "states_at_fermi_level_per_eV_per_atom": 0.85, "unenhanced_sommerfeld_coefficient_mJ_per_K2_per_mol_of_atoms": 2.0, "density_g_per_cm3": 4.89, "volume_Å3_per_atom": 21.17, "magnetic_order": "ferromagnetic", "kind_of_order_is_decided_in_this_method": false, "net_moment_μB_per_formula_unit": 1.42, "formation_energy_with_spin_orbit_eV_per_atom": -0.384, "band_gap_with_spin_orbit_eV": 0.0, "states_at_fermi_level_with_spin_orbit_per_eV_per_atom": 0.85, "dimensions_of_bonding": 3, "is_polar": false, "nearest_neighbours_Å": {"Sc–Zn": 2.67, "Sc–Pt": 2.72}, "neighbours": {"Sc1": "1 Pt at 2.72 Å, 2 Zn at 2.96 Å and 10 Sc at 3.07 to 3.64 Å", "Sc2": "3 Zn (1 at 2.68 and 2 at 3.00 Å), 1 Pt at 2.74 Å and 9 Sc at 3.13 to 3.64 Å", "Sc3": "3 Zn (1 at 2.67 and 2 at 3.14 Å) and 10 Sc at 3.14 to 3.54 Å", "Sc4": "1 Zn at 2.72 Å, 2 Pt at 2.87 Å and 10 Sc at 3.07 to 3.64 Å [1 more Zn at 3.62 Å]", "Pt": "8 Sc (2 at 2.72, 2 at 2.74 and 4 at 2.87 Å) [cube]", "Zn": "9 Sc at 2.67 to 3.14 Å"}, "lowest_mixture_of_other_formulas": [{"formula": "Sc2Zn", "space_group": "Pnma", "share_of_atoms": 0.545, "formation_energy_eV_per_atom": -0.295, "structure_is_from": "OQMD"}, {"formula": "Sc2Pt", "space_group": "Pnma", "share_of_atoms": 0.273, "formation_energy_eV_per_atom": -1.047, "structure_is_from": "the Materials Project"}, {"formula": "Sc", "share_of_atoms": 0.182}], "energy_above_that_mixture_meV_per_atom": 62}, "notes_on_the_results": {"notes": ["The magnetic order is undecided, since the lowest states are too close to rank with confidence. DFT often gives a metal weak moments that the real one lacks, so this one's may not be real."]}, "run_times": {"relaxation_and_ground_state": ["The learned potential PET-MAD, first guess at the structure, which DFT may not use (11 atoms): 11 s on 4 vCPUs (AMD EPYC).", "r²SCAN single point, 2 runs (11 atoms): 19 s (200 k-points, light settings) and 31 s (48 k-points, spin-polarised) on 4 vCPUs (Intel Xeon).", "r²SCAN single point, 18 runs (spin-polarised): from 16 s (11 atoms, 200 k-points, light settings) to 2.3 min (22 atoms, 120 k-points, light settings) on 16 vCPUs, summing to 20 min.", "r²SCAN relaxation, 2 runs (spin-polarised, 6 steps): 37 s (11 atoms, 200 k-points) and 2.1 min (22 atoms, 192 k-points) on 16 vCPUs (AMD EPYC).", "r²SCAN single point with band energies (11 atoms, 384 k-points, bands at 278 k-points, spin-polarised): 62 s on 16 vCPUs (AMD EPYC).", "r²SCAN single point with density of states (11 atoms, 100 k-points, 800-point k-mesh for the density of states, spin-polarised): 21 s on 16 vCPUs (AMD EPYC).", "r²SCAN+SOC single point with density of states (11 atoms, 100 k-points, 800-point k-mesh for the density of states): 83 s on 16 vCPUs (AMD EPYC).", "Together these used 6.8 vCPU-hours."]}}